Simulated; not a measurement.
{"series": "Metals' own adatoms at a close-packed step of metals' bcc (110) faces", "what_changes": "the metal", "about": "These values are gathered from the members' own records, and the series may have further members that aren't given here. A pair of members is compared in the methods that have both. The methods disagree on it if two put it in opposite orders, each by more than any stated margin, and it's otherwise too close to tell if one is within that margin. Signs are counted likewise. A percentage is null where the mean size is within the margin. Agreement between methods doesn't show that they're right.", "quantities": [{"quantity": "barrier for hopping along the step's foot, in eV", "methods_and_checks": ["Plane-wave PAW in the DFT code. Sites and paths were searched on a learned potential that was corrected to each member's first method, and were converged in every semilocal one, while any hybrid's values are single points. The steps lie only four to six rows apart, and wider terraces weren't tried. That, the slab's thinness and its k-mesh can each move a small value by a large part of itself. A barrier for hopping is the highest saddle on the lowest route that was found from the adatom's lowest site to a copy of it, less that site's energy. Against 5 measured barriers along steps, r²SCAN+rVV10's median error is 35% (0.27 eV), and against 10 measured Ehrlich–Schwoebel barriers it is 0.15 eV (120% of their mean size), with 0.68 eV the worst. PBEsol's are 39% and 136%, and RPBE's 30% and 98%. Always guessing the median measured value would err by 18% and 0.05 eV (44%), so both miss our marks. It was noticed afterwards that one measured descent probably counts from a trap at the step's brink. Counted so, r²SCAN+rVV10's median error falls to 0.10 eV (85%), which still misses. Real steps have kinks, at which descent can be easier."], "members": [{"member": "V(110)", "note": "Its own record lists a doubt.", "PBEsol": 0.191, "RPBE": 0.204}, {"member": "Fe(110)", "RPBE": 0.266, "r²SCAN+rVV10": 0.291}, {"member": "Nb(110)", "note": "Its own record lists a doubt.", "PBEsol": 0.373, "r²SCAN+rVV10": 0.353, "RPBE": 0.357}, {"member": "Mo(110)", "note": "Its own record lists a doubt.", "r²SCAN+rVV10": 0.656, "PBEsol": 0.649, "RPBE": 0.619}, {"member": "W(110)", "note": "Its own record lists a doubt.", "r²SCAN+rVV10": 0.922, "PBEsol": 0.885, "RPBE": 0.849}]}, {"quantity": "Ehrlich–Schwoebel barrier, by a hop, in eV", "methods_and_checks": ["Plane-wave PAW in the DFT code. Sites and paths were searched on a learned potential that was corrected to each member's first method, and were converged in every semilocal one, while any hybrid's values are single points. The steps lie only four to six rows apart, and wider terraces weren't tried. That, the slab's thinness and its k-mesh can each move a small value by a large part of itself. An Ehrlich–Schwoebel barrier is the descent's saddle less that of the terrace's hop. Against 5 measured barriers along steps, r²SCAN+rVV10's median error is 35% (0.27 eV), and against 10 measured Ehrlich–Schwoebel barriers it is 0.15 eV (120% of their mean size), with 0.68 eV the worst. PBEsol's are 39% and 136%, and RPBE's 30% and 98%. Always guessing the median measured value would err by 18% and 0.05 eV (44%), so both miss our marks. It was noticed afterwards that one measured descent probably counts from a trap at the step's brink. Counted so, r²SCAN+rVV10's median error falls to 0.10 eV (85%), which still misses. Real steps have kinks, at which descent can be easier."], "members": [{"member": "V(110)", "note": "Its own record lists a doubt.", "PBEsol": 1.078, "RPBE": 1.291}, {"member": "Fe(110)", "RPBE": 1.018, "r²SCAN+rVV10": 1.318}, {"member": "Nb(110)", "note": "Its own record lists a doubt."}, {"member": "Mo(110)", "note": "Its own record lists a doubt.", "r²SCAN+rVV10": 1.417, "PBEsol": 1.348, "RPBE": 1.245}, {"member": "W(110)", "note": "Its own record lists a doubt.", "r²SCAN+rVV10": 1.813, "PBEsol": 1.74, "RPBE": 1.603}]}, {"quantity": "Ehrlich–Schwoebel barrier, by exchange, in eV", "methods_and_checks": ["Plane-wave PAW in the DFT code. Sites and paths were searched on a learned potential that was corrected to each member's first method, and were converged in every semilocal one, while any hybrid's values are single points. The steps lie only four to six rows apart, and wider terraces weren't tried. That, the slab's thinness and its k-mesh can each move a small value by a large part of itself. An Ehrlich–Schwoebel barrier is the descent's saddle less that of the terrace's hop. Against 5 measured barriers along steps, r²SCAN+rVV10's median error is 35% (0.27 eV), and against 10 measured Ehrlich–Schwoebel barriers it is 0.15 eV (120% of their mean size), with 0.68 eV the worst. PBEsol's are 39% and 136%, and RPBE's 30% and 98%. Always guessing the median measured value would err by 18% and 0.05 eV (44%), so both miss our marks. It was noticed afterwards that one measured descent probably counts from a trap at the step's brink. Counted so, r²SCAN+rVV10's median error falls to 0.10 eV (85%), which still misses. Real steps have kinks, at which descent can be easier."], "members": [{"member": "V(110)", "note": "Its own record lists a doubt.", "PBEsol": 0.07, "RPBE": 0.355}, {"member": "Fe(110)", "RPBE": 0.238, "r²SCAN+rVV10": 0.342}, {"member": "Nb(110)", "note": "Its own record lists a doubt."}, {"member": "Mo(110)", "note": "Its own record lists a doubt.", "r²SCAN+rVV10": 0.538, "PBEsol": 0.4, "RPBE": 0.5}, {"member": "W(110)", "note": "Its own record lists a doubt.", "r²SCAN+rVV10": 0.842, "PBEsol": 0.688, "RPBE": 0.763}]}, {"quantity": "energy at the step's foot, from the terrace, in eV", "methods_and_checks": ["Plane-wave PAW in the DFT code. Sites and paths were searched on a learned potential that was corrected to each member's first method, and were converged in every semilocal one, while any hybrid's values are single points. The steps lie only four to six rows apart, and wider terraces weren't tried. That, the slab's thinness and its k-mesh can each move a small value by a large part of itself. It is negative where the step's foot binds the adatom more strongly than the terrace does. It wasn't checked against measurements."], "members": [{"member": "V(110)", "note": "Its own record lists a doubt.", "RPBE": -0.585}, {"member": "Fe(110)", "RPBE": -0.566, "r²SCAN+rVV10": -0.486}, {"member": "Nb(110)", "note": "Its own record lists a doubt."}, {"member": "Mo(110)", "note": "Its own record lists a doubt.", "r²SCAN+rVV10": -0.592, "PBEsol": -0.64, "RPBE": -0.465}, {"member": "W(110)", "note": "Its own record lists a doubt.", "r²SCAN+rVV10": -0.594, "PBEsol": -0.618, "RPBE": -0.431}]}, {"quantity": "adsorption energy at the step's foot, in eV", "methods_and_checks": ["Plane-wave PAW in the DFT code. Sites and paths were searched on a learned potential that was corrected to each member's first method, and were converged in every semilocal one, while any hybrid's values are single points. The steps lie only four to six rows apart, and wider terraces weren't tried. That, the slab's thinness and its k-mesh can each move a small value by a large part of itself. An adsorption energy is from the clean slab and the free atom, and is negative where the atom binds. Against 26 measured adsorption energies of metal atoms, nearly all on metals, r²SCAN+rVV10's median error is 26% (0.53 eV; always guessing the measured median gives 15%), and it binds too strongly in 21. That misses our mark of 10%."], "members": [{"member": "V(110)", "note": "Its own record lists a doubt.", "PBEsol": -5.718, "r²SCAN+rVV10": -4.74, "RPBE": -4.649}, {"member": "Fe(110)", "RPBE": -4.094, "r²SCAN+rVV10": -4.737}, {"member": "Nb(110)", "note": "Its own record lists a doubt.", "PBEsol": -7.257, "r²SCAN+rVV10": -6.352, "RPBE": -6.012}, {"member": "Mo(110)", "note": "Its own record lists a doubt.", "r²SCAN+rVV10": -5.396, "PBEsol": -6.529, "RPBE": -5.14}, {"member": "W(110)", "note": "Its own record lists a doubt.", "r²SCAN+rVV10": -7.551, "PBEsol": -8.361, "RPBE": -6.944}], "agreement": {"margin": 0.02, "all methods": {"on_each_member's_sign": {"agree": 5, "disagree": 0}, "on_each_pair's_order": {"agree": 9, "disagree": 0, "too_close_to_tell": 1}}, "RPBE against r²SCAN+rVV10": {"on_each_member's_sign": {"agree": 5, "disagree": 0}, "on_each_pair's_order": {"agree": 9, "disagree": 0, "too_close_to_tell": 1}, "mean_difference": 0.387, "mean_absolute_difference_as_percent_of_the_mean_size": 6.7, "mean_absolute_difference_in_changes_between_members_as_percent_of_their_mean_size": 20.1}, "PBEsol against r²SCAN+rVV10": {"on_each_member's_sign": {"agree": 4, "disagree": 0}, "on_each_pair's_order": {"agree": 6, "disagree": 0}, "mean_difference": -0.956, "mean_absolute_difference_as_percent_of_the_mean_size": 15.9, "mean_absolute_difference_in_changes_between_members_as_percent_of_their_mean_size": 11.1}}}]}